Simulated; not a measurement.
{"formula": "Mg2Ni6N", "space_group": "Fm-3m", "property": "magnetocrystalline anisotropy and orbital moments", "method": {"name": "r²SCAN with spin–orbit coupling, by second variation with a local stand-in for r²SCAN's exchange–correlation kernel in the spins' response", "program": "dft", "known_error": "We haven't tested its orbital moments against measurements."}, "notes": ["Orbital moments are means over a site's atoms, within atomic spheres, in second variation, and positive where parallel to the atom's spin.", "The finest k-mesh has 343 points, with 66 empty bands and a smearing of 0.1 eV."], "caution": "The crystal's structure or ground state is in some doubt; see the notes after the results.", "structure": {"cell": {"a": 7.35}, "sites": [["Mg", "8c", 0.25, 0.25, 0.25], ["Ni", "24e", 0.2552, 0, 0], ["N", "4a", 0, 0, 0]], "relaxed_in": "r²SCAN", "starting_structure": "a calculated one from the Alexandria database"}, "values": {"anisotropy_constant_MJ_per_m3": null, "spin_magnetisation_T": 0.08, "orbital_moments_μB": {"spins along a": {"Ni": 0.006}}}, "ground_state": {"method": "r²SCAN", "program": "dft", "energy_above_hull_meV_per_atom": 113, "magnetic_order": "ferromagnetic", "kind_of_order_is_decided_in_this_method": false}, "notes_on_the_results": {"notes": ["Spin–orbit coupling is added to the collinear state by second variation. In r²SCAN the spin moments within atomic spheres are Ni 0.12, N 0.04 μB.", "The crystal and its order are cubic, so to second order in the coupling no direction is favoured. The fourth-order constant that is left isn't calculated. In a metal it is usually some hundredths of a MJ/m³, but can be much more where an atom has a large orbital moment.", "The remaining notes are on the crystal's structure and ground state.", "The magnetic order is undecided, since the lowest states are too close to rank with confidence. DFT often gives a metal weak moments that the real one lacks, so this one's may not be real."]}, "run_times": {"this_property": ["r²SCAN single point with force-theorem magnetic anisotropy (9 atoms, 7×7×7 k-mesh, spin-polarised): 32 s on 4 vCPUs (AMD EPYC)."]}}